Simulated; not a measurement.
{"formula": "Pd4Pt5Sn4", "space_group": "I4/m", "property": "relaxed structure and formation energy", "method": {"name": "r²SCAN", "program": "our DFT code", "known_error": "On alloys and other crystals with few anions or none in our tests, it missed measured formation enthalpies by 0.05 eV per atom and volumes by 1.5% on average. Its competing phases and elements may have used any of our builds. Put on one zero, their energies agreed within 0.13 meV per atom in nine of ten, but about one magnetic run in fifty ended in another state."}, "notes": ["A learned potential took the relaxation's first steps, and DFT finished it. No distortion of lower symmetry was looked for, except any that an order of spins or orbitals brings, so the crystal may be unstable against one.", "The values with spin–orbit coupling rest on a further run, with no atom moved. All the others leave it out. In our tests on six compounds, our DFT code and VASP differed by 0.01 eV per atom on average in the coupling's effect on the formation energy.", "The hull is built from a list of measured and predicted phases of these elements, in the same method. Most of those were relaxed by a learned potential and then loosely by DFT, which in a few left the potential's cell as it was.", "In our tests the cohesive energies of 22 transition metals missed by 0.4 eV per atom on average, and a compound carries its elements' errors in proportion.", "The states at the Fermi level are averaged over about 0.1 eV.", "A label such as Pt1 counts that element's sites, in the structure's order.", "The formation energy is relative to fcc Pd (ferromagnetic in r²SCAN, unlike the real metal; the moments lower that metal by about 10 meV per Pd atom), fcc Pt and grey Sn.", "Our list of phases has no other structure of this formula, so none was compared.", "r²SCAN puts grey tin, the reference for Sn, about 0.1 eV per atom too far below white tin, the metal (against the real difference in Mehl et al., arXiv:2010.07168). So a metal's formation energy can be about 0.1 eV too high for each Sn atom, as our fit to measured intermetallics also finds, with a wide scatter. That changes its energy above the hull only where elemental Sn is a competing phase."], "values": {"formation_energy_eV_per_atom": -0.412, "energy_above_hull_meV_per_atom": 88, "cohesive_energy_eV_per_atom": 4.86, "band_gap_eV": 0.0, "states_at_fermi_level_per_eV_per_atom": 0.4, "unenhanced_sommerfeld_coefficient_mJ_per_K2_per_mol_of_atoms": 0.95, "density_g_per_cm3": 14.26, "volume_Å3_per_atom": 16.8, "magnetic_order": "none", "formation_energy_with_spin_orbit_eV_per_atom": -0.382, "band_gap_with_spin_orbit_eV": 0.0, "states_at_fermi_level_with_spin_orbit_per_eV_per_atom": 0.42, "dimensions_of_bonding": 3, "is_polar": false, "nearest_neighbours_Å": {"Pd–Sn": 2.67, "Pt–Sn": 2.75}, "neighbours": {"Pd": "4 Sn (1 at 2.67, 2 at 2.69 and 1 at 3.23 Å), 5 Pd (4 at 2.89 and 1 at 2.92 Å) and 3 Pt (2 at 2.93 and 1 at 3.02 Å)", "Pt1": "4 Sn at 2.79 Å and 8 Pt at 2.92 Å [cuboctahedron]", "Pt2": "5 Sn (2 at 2.75, 1 at 2.77 and 2 at 2.92 Å), 4 Pt (2 at 2.92 and 2 at 2.97 Å) and 3 Pd (2 at 2.93 and 1 at 3.02 Å) [cuboctahedron]", "Sn": "4 Pd (1 at 2.67, 2 at 2.69 and 1 at 3.23 Å) and 6 Pt at 2.75 to 2.92 Å"}, "shortest_distances_of_other_pairs_Å": {"Sn–Sn": 3.39}, "lowest_mixture_of_other_formulas": [{"formula": "Pd2PtSn", "space_group": "P4/mmm", "share_of_atoms": 0.462, "formation_energy_eV_per_atom": -0.481, "structure_is_from": "Alexandria"}, {"formula": "Pt2PdSn", "space_group": "P4/mmm", "share_of_atoms": 0.308, "formation_energy_eV_per_atom": -0.448, "structure_is_from": "OQMD"}, {"formula": "PtSn", "space_group": "P6_3/mmc", "share_of_atoms": 0.231, "formation_energy_eV_per_atom": -0.607, "structure_is_from": "the Materials Project"}], "energy_above_that_mixture_meV_per_atom": 88}, "structure": {"cell": {"a": 10.384, "c": 4.052}, "sites": [["Pd", "8h", 0.0886, 0.3908, 0], ["Pt", "2a", 0, 0, 0], ["Pt", "8h", 0.3127, 0.5756, 0], ["Sn", "8h", 0.1196, 0.7593, 0]], "relaxed_in": "r²SCAN", "before_relaxation": {"source": "a calculated one from the Alexandria database", "space_group": "I4/m", "cell": {"a": 10.474, "c": 4.083}, "sites": [["Pd", "8h", 0.0884, 0.39, 0], ["Pt", "2a", 0, 0, 0], ["Pt", "8h", 0.3134, 0.574, 0], ["Sn", "8h", 0.1208, 0.7596, 0]]}}, "notes_on_the_results": {"notes": ["No lower state came from starting with parallel spins."]}, "run_times": {"relaxation_and_ground_state": ["The learned potential PET-MAD, first guess at the structure, which DFT may not use (13 atoms): 12 s on 4 vCPUs (AMD EPYC).", "Our DFT code, r²SCAN single point, 4 runs (13 atoms): from 14 s (48 k-points, spin-polarised) to 41 s (160 k-points, spin-polarised, light settings) on 4 vCPUs (Intel Xeon), summing to 1.9 min.", "Our DFT code, r²SCAN single point (13 atoms, 384 k-points): 18 s on 16 vCPUs (Intel Xeon).", "Our DFT code, r²SCAN relaxation (13 atoms, 180 k-points, 5 steps): 17 s on 16 vCPUs (Intel Xeon).", "Our DFT code, r²SCAN single point with band energies (13 atoms, 192 k-points, bands at 166 k-points): 24 s on 16 vCPUs (Intel Xeon).", "Our DFT code, r²SCAN single point with density of states (13 atoms, 81 k-points, 648-point k-mesh for the density of states): 11 s on 16 vCPUs (Intel Xeon).", "Our DFT code, r²SCAN+SOC single point with density of states (13 atoms, 81 k-points, 648-point k-mesh for the density of states): 53 s on 16 vCPUs (Intel Xeon).", "Together these used 41 vCPU-minutes."]}}